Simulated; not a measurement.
{"formula": "RbKHgO2", "space_group": "I4mm", "property": "band gap", "method": {"name": "HSE06, without phonons or spin–orbit coupling, but for the values that name the coupling", "program": "dft", "known_error": "In our tests on 150 semiconductors to which it gave 1 to 4 eV, HSE06 missed the measured gap by 0.3 eV on average, and was up to about 1 eV too narrow in ionic ones."}, "notes": ["HSE06's band edges were sought on its k-mesh, at points where the ground state's bands lie at or near their edges, and where its own levels pointed to a narrower gap. So a place that symmetry doesn't fix is usually taken from those bands, and is only rough.", "The change that spin–orbit coupling makes to the gap is from HSE06 made self-consistent with it.", "In our tests on 16 gaps under 4 eV, HSE06 with the coupling was 0.2 eV narrower than measured on average, and it can be 1 eV narrower in an ionic crystal.", "Coordinates of k are in the reciprocal axes of the conventional cell."], "values": {"band_gap_eV": 3.47, "gap_type": "indirect", "valence_top_at": "Γ", "conduction_bottom_at": "near k = (0.48, 0, 0.06)", "least_direct_gap_eV": 3.68, "least_direct_gap_at": "Γ", "band_gap_with_spin_orbit_eV": 3.4, "least_direct_gap_with_spin_orbit_eV": 3.67}, "structure": {"cell": {"a": 4.029, "c": 14.11}, "sites": [["Rb", "2a", 0, 0, 0], ["K", "2a", 0, 0, 0.3371], ["Hg", "2a", 0, 0, 0.6679], ["O", "2a", 0, 0, 0.5285], ["O", "2a", 0, 0, 0.8073]], "relaxed_in": "r²SCAN", "starting_structure": "a calculated one from the Open Quantum Materials Database"}, "ground_state": {"method": "r²SCAN", "program": "dft", "energy_above_hull_meV_per_atom": 10, "band_gap_eV": 2.54, "band_gap_with_spin_orbit_eV": 2.44, "magnetic_order": "none"}, "run_times": {"this_property": ["HSE06 single point with band energies, 2 runs (5 atoms): 6 s (32 k-points, bands at 1 k-point) and 10 s (72 k-points, bands at 3 k-points) on 16 vCPUs (Intel Xeon).", "HSE06+SOC single point with band energies (5 atoms, 32 k-points, bands at 1 k-point): 11 s on 16 vCPUs (AMD EPYC).", "Together these used 7.2 vCPU-minutes."]}}